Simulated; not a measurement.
{"formula": "Ca6RuN5", "space_group": "Cmcm", "property": "band gap", "method": {"name": "HSE06, without phonons or spin–orbit coupling", "program": "dft", "known_error": "In our one test on a magnet of a 4d or 5d metal HSE06's gap was about 2 eV wider than the measured one, and in 44 magnetic insulators of 3d metals it missed by 0.7 eV on average."}, "notes": ["HSE06's band edges were sought on its k-mesh, at points where the ground state's bands lie at or near their edges, and where its own levels pointed to a narrower gap. So a place that symmetry doesn't fix is usually taken from those bands, and is only rough.", "An atomic sphere holds only a third to three quarters of a 4d or 5d ion's spin.", "Coordinates of k are in the reciprocal axes of the conventional cell.", "The remaining notes are on the crystal's structure and ground state.", "r²SCAN can choose the wrong magnetic order, or give one to a crystal that really has none."], "caution": "The crystal's structure or ground state is in some doubt; see the notes after the results.", "structure": {"cell": {"a": 10.769, "b": 6.297, "c": 12.378}, "sites": [["Ca", "8f", 0, 0.0954, 0.118], ["Ca", "16h", 0.196, 0.3004, 0.6174], ["Ru", "4c", 0, 0.4815, 0.25], ["N", "4c", 0, 0.792, 0.25], ["N", "8e", 0.1674, 0, 0], ["N", "8g", 0.1533, 0.3484, 0.25]], "relaxed_in": "r²SCAN", "starting_structure": "a guess, made by putting other elements into another crystal's structure, and relaxing or resizing it with learned potentials"}, "values": {"band_gap_eV": 1.5, "gap_type": "direct", "valence_top_at": "near k = (0, 0.67, 0)", "conduction_bottom_at": "near k = (0, 0.67, 0)", "least_direct_gap_eV": 1.5, "sizes_of_the_largest_moments_within_atomic_spheres_μB": {"Ru": 0.46, "N": 0.12}}, "ground_state": {"method": "r²SCAN", "program": "dft", "energy_above_hull_meV_per_atom": 43, "band_gap_eV": 0.66, "magnetic_order": "antiferromagnetic", "kind_of_order_is_decided_in_this_method": false}, "notes_on_the_results": {"notes": ["The remaining notes are on the crystal's structure and ground state.", "The crystal's relaxation began in space group P6_3/mcm with 24 atoms in the primitive cell, and didn't keep that symmetry.", "The magnetic order is undecided, since the lowest states are too close to rank with confidence.", "The gap depends on the order: in r²SCAN and on the same k-points, another state, with a net moment of 1.0 μB per formula unit, has a gap that is 0.10 eV narrower.", "The ground state leaves out spin–orbit coupling, which is strong on Ru, and can change or remove the moments, and with them the order and any gap."]}, "run_times": {"this_property": ["HSE06 single point with band energies (24 atoms, 24 k-points, bands at 5 k-points, spin-polarised): 2.6 min on 16 vCPUs (AMD EPYC)."]}}